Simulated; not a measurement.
{"formula": "Cu14AuAl", "space_group": "Amm2", "property": "orbital make-up of the electronic states", "method": {"name": "r²SCAN, with Löwdin's projections of the states", "program": "our DFT code", "known_error": "In our tests on 61 crystals, our DFT code and VASP agreed within 0.05 eV on a centre and 1 point on a share nine times in ten, but another choice of orbitals often changes a share by 10 to 60% of itself, and typically moves a centre by 0.1 eV, or by 0.3 for an early metal's d and 0.7 for a metal's p."}, "notes": ["Our DFT code projects the states on free atoms' orbitals, made orthogonal by Löwdin's method, and our own script averages over energy, so counts and shares are approximate.", "A shell's centre is the mean energy of the middle 80% of its filled states, over all its element's atoms, and its marks are the means around their 10% and 90% points. Its count includes its share of the bonds, so a formally empty shell has one too.", "Energies are from the Fermi level, and states are counted down to −12 eV, or −17 for Al 3p. A shell may have gaps between its marks, so its centre is a mean and needn't be a level. Weight in a distant band can pull a mark far out, and the centre too.", "Densities of states are of both spins, and are converged to about 5%, except beside narrow peaks and in dips. Those at the Fermi level are averaged over about 0.1 eV, so beside a steep edge they take in its tail.", "These states are calculated without spin–orbit coupling, which would split Au 5d."], "caution": "Some of these results are doubtful; see the notes after them.", "structure": {"cell": {"a": 8.405, "b": 5.141, "c": 8.923}, "sites": [["Cu", "2a", 0, 0, 0], ["Cu", "2a", 0, 0, 0.4988], ["Cu", "4c", 0.2417, 0, 0.6628], ["Cu", "4c", 0.2474, 0, 0.1651], ["Cu", "4d", 0, 0.2484, 0.2485], ["Cu", "4e", 0.5, 0.2496, 0.0824], ["Cu", "8f", 0.2414, 0.2464, 0.417], ["Au", "2b", 0.5, 0, 0.8324], ["Al", "2b", 0.5, 0, 0.3329]], "relaxed_in": "r²SCAN", "starting_structure": "a calculated one from the Alexandria database"}, "values": {"filled_shells": {"Cu 3d": {"electrons_per_atom": 9.8, "centre_eV": -3.03, "lower_mark_eV": -4.6, "upper_mark_eV": -1.8}, "Au 5d": {"electrons_per_atom": 9.7, "centre_eV": -5.9, "lower_mark_eV": -7.1, "upper_mark_eV": -2.8}, "Al 3p": {"electrons_per_atom": 2.8, "centre_eV": -4.37, "lower_mark_eV": -7.7, "upper_mark_eV": -0.6}}, "states_at_the_fermi_level_per_eV_per_atom": 0.29, "mean_states_per_eV_per_atom_in_ranges_from_the_fermi_level": {"−1.5 to 0 eV": 0.35, "−0.3 to 0 eV": 0.29, "0 to 0.3 eV": 0.3, "0 to 1.5 eV": 0.26}, "shares_at_the_fermi_level_percent": {"Cu 3d": 29, "Al 3p": 11, "Au 5d": 2, "the rest": 59}, "states_at_the_fermi_level_per_eV_per_atom_of_its_element": {"Cu 3d": 0.096, "Au 5d": 0.091, "Al 3p": 0.49}}, "ground_state": {"method": "r²SCAN", "program": "our DFT code", "energy_above_hull_meV_per_atom": 21, "magnetic_order": "none"}, "notes_on_the_results": {"notes": ["Within 1.5 eV of the Fermi level the density of states, per eV and atom and averaged over about 0.1 eV, is highest (0.54) at the lower end of that range. Within 1.5 eV of the Fermi level it is lowest (0.24) at +0.65 eV.", "The rest of the states lies in shells that aren't named, such as most elements' outer s, or in no orbital, as between the atoms. At the Fermi level it is so large that the named shells are a poor description. Most metals' empty p shells aren't projected on, so their neighbours' counts and shares take in part of that weight."]}, "run_times": {"this_property": ["Our DFT code, r²SCAN single point with density of states (16 atoms, 320 k-points, 1,800-point k-mesh for the density of states): 1.9 min on 16 vCPUs (AMD EPYC)."]}}